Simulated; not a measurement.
{"formula": "AlW3O8", "space_group": "P-1", "property": "electronic permittivity and Born charges", "method": {"name": "HSE06 perturbation theory, with the ions held, on the structure from r²SCAN+U (U = 3 eV on W), in its magnetic order", "program": "dft", "known_error": "In our tests of HSE06 on 15 magnetic insulators, beside four in which it gave no value or didn't finish, the electronic permittivity was typically 6% from the measured one, and no crystal's mean error was much over 10%, except in two compounds of Eu, whose values were 20 and 51% too high, but no tested crystal had a moment on a 4d or 5d metal."}, "notes": ["The indices and the reflectance, at normal incidence, hold well below the gap and above the vibrations, and the polarisability is by Clausius and Mossotti's relation. A single permittivity is a mean over directions, and the single index and the reflectance follow from the mean electronic permittivity. The principal indices are listed lowest first, and the birefringence is their spread.", "Tensors have x along a and y in the plane of a and b, and a Born tensor is that of the atom at its site's listed position, with a row for each direction of the field. An element's sites are numbered in the structure's order.", "The structure's stability wasn't tested in HSE06.", "The values leave out spin–orbit coupling.", "The remaining notes are on the crystal's structure and ground state.", "The gap in r²SCAN+U may be too narrow, but a U on Mo or W can also open a gap in a crystal that is really a metal.", "The magnetic orders were compared without spin–orbit coupling, which is strong on W, and can change which is lowest.", "r²SCAN+U can choose the wrong magnetic order, or give one to a crystal that really has none."], "caution": "Some of these results are doubtful; see the notes after them.", "values": {"electronic_permittivity": 7.83, "refractive_index": 2.8, "principal_refractive_indices": [2.614, 2.832, 2.941], "birefringence": 0.327, "reflectance_below_the_gap": 0.224, "electronic_polarisability_Å3_per_formula_unit": 21.3, "electronic_permittivity_tensor": [[8.24, 0.26, -0.18], [0.26, 8.23, -0.51], [-0.18, -0.51, 7.03]], "born_charges_e": [{"site": "Al", "mean": 3.67, "tensor": [[3.79, -0.07, 0.01], [0.08, 3.92, 0.34], [0.31, 0.25, 3.3]]}, {"site": "W1", "mean": 4.19, "tensor": [[3.67, -1.0, -0.39], [-0.39, 4.44, -0.76], [-1.1, 0.44, 4.46]]}, {"site": "W2", "mean": 4.72, "tensor": [[4.7, -1.16, -1.09], [-1.33, 4.95, 0.53], [-0.92, -0.15, 4.51]]}, {"site": "W3", "mean": 7.16, "tensor": [[6.54, -0.01, 0.48], [-0.83, 7.8, 0.43], [0.83, 0.38, 7.13]]}, {"site": "O1", "mean": -2.88, "tensor": [[-1.89, -0.15, 0.17], [0.2, -4.19, -2.54], [0.26, -1.32, -2.57]]}, {"site": "O2", "mean": -2.42, "tensor": [[-2.37, 0.06, 0.61], [0.62, -2.41, -1.13], [1.46, -1.36, -2.47]]}, {"site": "O3", "mean": -2.32, "tensor": [[-1.53, 1.06, -0.97], [1.42, -2.83, 1.82], [-1.15, 1.76, -2.61]]}, {"site": "O4", "mean": -1.6, "tensor": [[-1.22, 0.67, -0.65], [0.51, -1.78, 0.81], [-0.27, 0.7, -1.79]]}, {"site": "O5", "mean": -2.65, "tensor": [[-2.82, 0.23, -0.99], [-0.31, -2.08, -1.04], [-0.93, -2.06, -3.06]]}, {"site": "O6", "mean": -2.39, "tensor": [[-3.4, 1.35, 0.07], [-0.02, -1.81, -0.84], [-0.06, -0.83, -1.97]]}, {"site": "O7", "mean": -2.62, "tensor": [[-3.25, -0.66, 1.95], [-0.42, -2.28, 0.53], [1.53, 0.49, -2.33]]}, {"site": "O8", "mean": -2.85, "tensor": [[-2.21, -0.32, 0.79], [0.47, -3.71, 1.84], [0.04, 1.7, -2.62]]}]}, "structure": {"cell": {"a": 5.045, "b": 5.528, "c": 9.22, "alpha": 91.32, "beta": 88.79, "gamma": 94.09}, "sites": [["Al", "2i", 0.2584, 0.1575, 0.2521], ["W", "2i", 0.2199, 0.6427, 0.0018], ["W", "2i", 0.2342, 0.6356, 0.4982], ["W", "2i", 0.2681, 0.1343, 0.7516], ["O", "2i", 0.0703, 0.8752, 0.6392], ["O", "2i", 0.0863, 0.8877, 0.135], ["O", "2i", 0.0987, 0.3632, 0.6293], ["O", "2i", 0.1072, 0.3688, 0.1297], ["O", "2i", 0.4091, 0.3628, 0.8894], ["O", "2i", 0.4122, 0.3816, 0.3859], ["O", "2i", 0.4022, 0.8929, 0.3612], ["O", "2i", 0.42, 0.8616, 0.8545]], "relaxed_in": "r²SCAN+U (U = 3 eV on W)", "starting_structure": "a calculated one from the Alexandria database"}, "ground_state": {"method": "r²SCAN+U", "program": "dft", "energy_above_hull_meV_per_atom": 55, "magnetic_order": "antiferromagnetic"}, "notes_on_the_results": {"notes": ["Those differ slightly, which adds to the error of any difference between the runs, and can by itself fail a check.", "The field's first k-mesh was too coarse, so HSE06's response is from a finer one.", "Where the gap without exact exchange is narrow or closed, as it is here, HSE06's electronic permittivity can be far off.", "The remaining notes are on the crystal's structure and ground state.", "A U works against bonds between atoms of Mo or W, and favours moments in their place: in our tests with r²SCAN, it removed the pairs of MoO₂'s measured structure, and took the real La₂Mo₂O₇ from 9 to 67 meV per atom above the hull. This crystal has such bonds, so its energy above the hull is probably too high. Here such atoms have moments and lie near enough to bond, so those moments, the structure and any gap may be false."]}, "run_times": {"this_property": ["HSE06 single point, 2 runs (48 atoms, 18 k-points, spin-polarised): 49 to 52 min each on 16 vCPUs.", "HSE06 DFPT permittivity and Born charges with their ground state (48 atoms, 18 k-points, spin-polarised): 3.1 h on 32 vCPUs (Intel Xeon).", "PBEsol+U single point, 3 runs (48 atoms, spin-polarised): from 37 s (20 k-points) to 3.5 min (80 k-points) on 4 vCPUs, summing to 5.3 min.", "PBEsol+U search for the lowest filling of the orbitals (48 atoms, 6 k-points, spin-polarised, light settings): 7.0 min on 4 vCPUs (Intel Xeon 6975P-C).", "PBEsol+U single point with band energies, 2 runs (48 atoms, 80 k-points, spin-polarised): 87 s (bands at 103 k-points) and 1.8 min (bands at 74 k-points) on 16 vCPUs (AMD EPYC).", "PBEsol+U DFPT permittivity and Born charges with their ground state, 2 runs (48 atoms, spin-polarised): 2.2 min (18 k-points) and 11 min (36 k-points, 96-point k-mesh for the field's response in a reduced basis) on one H100 GPU.", "HSE06 DFPT permittivity and Born charges with their ground state (48 atoms, 64 k-points, further k-points of its own for the field's response, spin-polarised): 3.0 h on 32 vCPUs (Intel Xeon).", "Together these used 225 vCPU-hours and 14 min of an H100."]}}